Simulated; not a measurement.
{"formula": "La2MgAu4Ge3", "space_group": "P-4m2", "property": "orbital make-up of the electronic states", "method": {"name": "r²SCAN, with Löwdin's projections of the states", "program": "our DFT code", "known_error": "In our tests on 61 crystals, our DFT code and VASP agreed within 0.05 eV on a centre and 1 point on a share nine times in ten, but another choice of orbitals often changes a share by 10 to 60% of itself, and typically moves a centre by 0.1 eV, or by 0.3 for an early metal's d and 0.7 for a metal's p."}, "notes": ["Our DFT code projects the states on free atoms' orbitals, made orthogonal by Löwdin's method, and our own script averages over energy, so counts and shares are approximate.", "A shell's centre is the mean energy of the middle 80% of its filled states, over all its element's atoms, and its marks are the means around their 10% and 90% points. Its count includes its share of the bonds, so a formally empty shell has one too.", "Energies are from the Fermi level, and states are counted down to −12 eV, or −17 for La 5d, Ge 4s and Ge 4p. A shell may have gaps between its marks, so its centre is a mean and needn't be a level. Weight in a distant band can pull a mark far out, and the centre too.", "Densities of states are of both spins, and are converged to about 5%, except beside narrow peaks and in dips. Those at the Fermi level are averaged over about 0.1 eV, so beside a steep edge they take in its tail.", "The rest of the states lies in shells that aren't named, such as most elements' outer s, or in no orbital, as between the atoms. Most metals' empty p shells aren't projected on, so their neighbours' counts and shares take in part of that weight.", "The d shell of La is wide enough to take in part of the neighbours' states, so its weight in the filled states and at the Fermi level can be too high.", "The f shell of La is empty in the free atom, so its count is mixed in from other states, and its weight in the filled states and at the Fermi level depends much on the projection.", "These states are calculated without spin–orbit coupling, which would split Au 5d."], "values": {"filled_shells": {"La 5d": {"electrons_per_atom": 2.2, "centre_eV": -2.5, "lower_mark_eV": -7.5, "upper_mark_eV": -0.3}, "La 4f": {"electrons_per_atom": 0.2, "centre_eV": -1.96, "lower_mark_eV": -5.7, "upper_mark_eV": -0.2}, "Au 5d": {"electrons_per_atom": 9.6, "centre_eV": -5.2, "lower_mark_eV": -6.2, "upper_mark_eV": -3.6}, "Ge 4s": {"electrons_per_atom": 1.5, "centre_eV": -8.83, "lower_mark_eV": -10.4, "upper_mark_eV": -2.8}, "Ge 4p": {"electrons_per_atom": 3.2, "centre_eV": -3.24, "lower_mark_eV": -6.4, "upper_mark_eV": -0.7}}, "states_at_the_fermi_level_per_eV_per_atom": 0.33, "mean_states_per_eV_per_atom_in_ranges_from_the_fermi_level": {"−1.5 to 0 eV": 0.48, "−0.3 to 0 eV": 0.39, "0 to 0.3 eV": 0.3, "0 to 1.5 eV": 0.34}, "shares_at_the_fermi_level_percent": {"La 5d": 37, "Ge 4p": 26, "Au 5d": 10, "La 4f": 5, "Ge 4s": 2, "the rest": 20}, "states_at_the_fermi_level_per_eV_per_atom_of_its_element": {"La 5d": 0.62, "La 4f": 0.089, "Au 5d": 0.079, "Ge 4s": 0.024, "Ge 4p": 0.28}}, "structure": {"cell": {"a": 4.392, "c": 11.025}, "sites": [["La", "2g", 0, 0.5, 0.2668], ["Mg", "1a", 0, 0, 0], ["Au", "1c", 0.5, 0.5, 0.5], ["Au", "1d", 0, 0, 0.5], ["Au", "2g", 0, 0.5, 0.8629], ["Ge", "1b", 0.5, 0.5, 0], ["Ge", "2g", 0, 0.5, 0.635]], "relaxed_in": "r²SCAN", "starting_structure": "a calculated one from the Alexandria database"}, "ground_state": {"method": "r²SCAN", "program": "our DFT code", "energy_above_hull_meV_per_atom": 31, "magnetic_order": "none"}, "notes_on_the_results": {"notes": ["Within 1.5 eV of the Fermi level the density of states, per eV and atom and averaged over about 0.1 eV, is highest (0.80) at the upper end of that range. Within 1.5 eV of the Fermi level it is lowest (0.21) at +1.00 eV."]}, "run_times": {"this_property": ["Our DFT code, r²SCAN single point with density of states (10 atoms, 256 k-points, 1,350-point k-mesh for the density of states): 41 s on 16 vCPUs (AMD EPYC)."]}}